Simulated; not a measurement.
{"formula": "Y2Sc", "space_group": "C2/m", "property": "magnetic ground state among collinear orders", "method": {"name": "r²SCAN", "program": "dft", "known_error": "On metals with no moment on V to Ni or in an f shell in our tests, it told rightly whether a magnet has a net moment or is an antiferromagnet in 4 of 7, gave moments to 7 of 18 that have no magnetic order, and made weak magnets' moments several times too large. Its competing phases and elements may have used any of our builds. Put on one zero, their energies agreed within 0.13 meV per atom in nine of ten, but about one magnetic run in fifty ended in another state."}, "notes": ["The moments are spins alone, and a site's is that within a sphere whose radius is about 0.4 of its atom's shortest bond.", "A label such as Y1 counts that element's sites, in the structure's order.", "r²SCAN can give a metal moments that are too large, or that the real one lacks, and can choose the wrong order."], "caution": "Some of these results are doubtful; see the notes after them.", "values": {"magnetic_order": "antiferromagnetic", "kind_of_order_is_decided_in_this_method": false, "net_moment_μB_per_formula_unit": 0.0, "site_moments_μB": {"Y1": [0.22, -0.22], "Y2": [0.3, -0.3], "Sc": [0.2, -0.2]}, "list_of_orders": [{"order": "parallel spins (0.5 μB on Sc)", "energy_meV_per_magnetic_atom": 0}, {"order": "the ground state's order (spins opposed in all of the Y1–Y1 pairs at 3.41 Å, half of the Sc–Y2 pairs at 3.43 Å, none of the Y1–Y2 pairs at 3.52 Å and none of the Y2–Y2 pairs at 3.57 Å)", "energy_meV_per_magnetic_atom": 2.1}, {"order": "spins opposed in none of the Y1–Y1 pairs at 3.41 Å, all of the Y1–Y2 pairs at 3.52 Å and all of the Y2–Y2 pairs at 3.57 Å (0.1 μB on Sc)", "energy_meV_per_magnetic_atom": 2.8}]}, "structure": {"cell": {"a": 12.771, "b": 3.555, "c": 8.316, "beta": 104.11}, "sites": [["Y", "4i", 0.1338, 0, 0.0338], ["Y", "4i", 0.184, 0, 0.6365], ["Sc", "4i", 0.4696, 0, 0.6921]], "relaxed_in": "r²SCAN", "starting_structure": "a calculated one from the Alexandria database"}, "ground_state": {"method": "r²SCAN", "program": "dft", "energy_above_hull_meV_per_atom": 31}, "notes_on_the_results": {"notes": ["By their coarse meshes of k-points, the list's energies can be several meV off.", "The magnetic order is undecided, since the lowest states are too close to rank with confidence. One of them has a net moment of 2.0 μB per formula unit, and the values are for another. Spins are opposed in all of the Y1–Y1 pairs at 3.33 Å and in all of the Sc–Y2 pairs at 3.39 Å.", "This is the lowest state found from 35 collinear starts. The list's distances and energies, per Y or Sc atom, are from rougher runs with fewer k-points, on the structure relaxed from parallel spins. With the two compared states relaxed and with the full k-points, this state lies 1.8 meV per Y or Sc atom below parallel spins. The list leaves out further states, from +4.9 up."]}}